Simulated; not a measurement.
{"formula": "MgAg3Al", "space_group": "P2_1/c", "property": "Bader charges", "method": {"name": "r²SCAN, with Bader's analysis of the density", "program": "our DFT code", "known_error": "In our tests on over 100 crystals, our DFT code's and VASP's mean charges of an element differed by 0.01 e in the median, and by about 0.3 e at most, in perchlorates, where our DFT code's match a calculation with all the electrons."}, "notes": ["Sites are numbered by element in the order of the structure's list, and are given only where an element's atoms differ by 0.05 e or more.", "A Bader charge is not an oxidation state: in a salt it's usually smaller, and in an alloy it also counts how the atoms share the space.", "Our own script averages the atoms' charges, and gives any maximum of the density on a bond between two like atoms of a non-metal or metalloid to those atoms.", "Electrons between the atoms, as in an electride, count as an atom's unless the density has a maximum there."], "structure": {"cell": {"a": 7.53, "b": 5.124, "c": 9.567, "beta": 112.57}, "sites": [["Mg", "4e", 0.2413, 0.1572, 0.0065], ["Ag", "4e", 0.0479, 0.1594, 0.2052], ["Ag", "4e", 0.1591, 0.6576, 0.0973], ["Ag", "4e", 0.4516, 0.1721, 0.8152], ["Al", "4e", 0.3456, 0.656, 0.8854]], "relaxed_in": "r²SCAN", "starting_structure": "a calculated one from the Alexandria database"}, "values": {"mean_charges_e": {"Mg": 1.58, "Ag": -0.74, "Al": 0.64}, "charges_of_unlike_sites_e": {"Ag1": -0.66, "Ag2": -0.64, "Ag3": -0.92}, "mean_basin_volumes_Å3": {"Mg": 6.0, "Ag": 21.5, "Al": 14.6}}, "ground_state": {"method": "r²SCAN", "program": "our DFT code", "energy_above_hull_meV_per_atom": 23, "magnetic_order": "none"}, "run_times": {"this_property": ["Our DFT code, r²SCAN single point with Bader charges (20 atoms, 270 k-points): 29 s on 16 vCPUs (AMD EPYC)."]}}